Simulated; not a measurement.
{"material": "Mo₀.₇₅W₀.₂₅Te₂ on WTeSe", "family": "stacked monolayers of transition-metal dichalcogenides", "design": {"first": "WTeSe", "second": "Mo0.75W0.25Te2"}, "what": "The band offsets of one monolayer on another. The barrier for an electron is the second sheet's conduction edge less the first's, and for a hole the first's valence edge less the second's. Where a sheet's two faces are of different elements, the one named last faces the other sheet. A polar sheet's free structure may be given either way up. No sheet's stability was tested. Structures are Cartesian, in Å.", "method": "Each free sheet is relaxed in r²SCAN+rVV10 within its structure type, after a rough relaxation in PBEsol. Its band edges against the vacuum are HSE06's, with r²SCAN's shift by spin–orbit coupling. A slightly strained common cell, relaxed in r²SCAN+rVV10, adds the dipole that joining makes. It stands for a twisted or incommensurate stack, on which the spacing and binding depend. The sheets' mixing of states and screening of each other are left out, as are excitons, and an alloy is one ordered cell. All is in VASP, without spin polarisation.", "check_against_measurements": {"summary": "Five measured barriers for electrons, all between dichalcogenides of Mo, W or Pt, were missed by 0.07 eV on average, and the difference between two that share a sheet by 0.13 eV, against 0.29 for predicting no change. Three are differences of excitons' energies that neglect their binding, so are probably too small (Baranowski 2017, Catanzaro 2023, Zhao 2024), one is converted from a valence offset (Li 2021, with Goryca 2019's gaps), and the only one from tunnelling spectra was missed by 0.26 eV (Zhang 2025). No polar sheet, no sheet of Zr, Hf or Pd, and no gap or binding energy was checked.", "properties": {"barrier for electrons": {"bar": "missed, with only five measured junctions and four independent changes, where it asks for six of each (their error in a change was 0.13 eV, against 0.29 for predicting none)", "least_change_taken_as_resolved": "0.3 eV"}}, "failed": {"barrier for holes": "an error in a change of 1.12 eV, against a bar of 0.35 and 1.07 for predicting no change, mostly through three doubtful measurements among nine"}}, "warnings": ["The telluride alloy is in its prismatic form. Grown crystals with over about 8% of W are distorted semimetals instead (Rhodes et al., arXiv:1610.02480)."], "caution": "Some of these results are doubtful; see the notes after them.", "first": {"name": "WTeSe", "formula": "WTeSe", "structure_type": "trigonal prisms, like MoS₂", "edges_against_the_facing_vacuum_eV": {"r2SCAN": {"valence": -5.487, "conduction": -4.011}, "HSE06": {"valence": -5.675, "conduction": -3.876}, "HSE06_with_spin_orbit_shift": {"valence": -5.42, "conduction": -3.926}}, "edges_in_this_cell's_zone": ["K", "K"], "gap_eV": 1.493, "least_direct_gap_eV": 1.493, "vacuum_rise_from_far_to_facing_side_eV": 0.772, "before_relaxing": {"symbols": ["Se", "W", "Te"], "cell": [[3.3667, 0.0, 0.0], [-1.68335, 2.915648, 0.0], [0.0, 0.0, 17.626594]], "positions": [[-0.0, 1.943765, 7.0], [0.0, 0.0, 8.681272], [-0.0, 1.943765, 10.626594]]}, "relaxed": {"symbols": ["Se", "W", "Te"], "cell": [[3.420132, 0.0, 0.0], [-1.710066, 2.961921, 0.0], [0.0, 0.0, 17.471381]], "positions": [[-0.0, 1.974614, 7.0], [-0.0, 0.0, 8.614194], [-0.0, 1.974614, 10.471381]]}}, "second": {"name": "Mo0.75W0.25Te2", "formula": "Mo3WTe8", "structure_type": "trigonal prisms, with the metals ordered in a 2×2 cell", "edges_against_the_facing_vacuum_eV": {"r2SCAN": {"valence": -4.986, "conduction": -3.826}, "HSE06": {"valence": -5.167, "conduction": -3.675}, "HSE06_with_spin_orbit_shift": {"valence": -5.002, "conduction": -3.675}}, "edges_in_this_cell's_zone": ["K", "K"], "gap_eV": 1.328, "least_direct_gap_eV": 1.328, "vacuum_rise_from_far_to_facing_side_eV": 0.0, "before_relaxing": {"symbols": ["Te", "Mo", "Te", "Te", "Mo", "Te", "Te", "Mo", "Te", "Te", "W", "Te"], "cell": [[7.1788, 0.0, 0.0], [-3.5894, 6.217023, 0.0], [0.0, 0.0, 17.58497]], "positions": [[0.0, 2.072341, 7.0], [0.0, 0.0, 8.792485], [0.0, 2.072341, 10.58497], [-1.7947, 5.180853, 7.0], [-1.7947, 3.108512, 8.792485], [-1.7947, 5.180853, 10.58497], [3.5894, 2.072341, 7.0], [3.5894, 0.0, 8.792485], [3.5894, 2.072341, 10.58497], [1.7947, 5.180853, 7.0], [1.7947, 3.108512, 8.792485], [1.7947, 5.180853, 10.58497]]}, "relaxed": {"symbols": ["Te", "Mo", "Te", "Te", "Mo", "Te", "Te", "Mo", "Te", "Te", "W", "Te"], "cell": [[7.085791, 0.0, 0.0], [-3.542896, 6.136475, 0.0], [0.0, 0.0, 17.594649]], "positions": [[-0.000804, 2.045028, 7.001864], [-3.540286, 6.134969, 8.797324], [-0.000804, 2.045028, 10.592785], [-1.771448, 5.113729, 7.0], [-1.771448, 3.071251, 8.797324], [-1.771448, 5.113729, 10.594649], [3.543699, 2.045028, 7.001864], [-0.00261, 6.134969, 8.797324], [3.543699, 2.045028, 10.592785], [1.771448, 5.114657, 7.001864], [1.771448, 3.068238, 8.797324], [1.771448, 5.114657, 10.592785]]}}, "alignment": "type II, with electrons in WTeSe and holes in Mo₀.₇₅W₀.₂₅Te₂, 1.14 eV apart", "barriers_from_first_into_second_eV": {"electron": 0.191, "hole": -0.357}, "stack": {"principal_strains": [[-0.0024, -0.0024], [0.0024, 0.0024]], "spacing_A": 3.696, "rigid_binding_meV_per_A2": 17.41, "rise_of_second_sheet_by_the_dipole_eV": -0.06, "before_relaxing": {"symbols": ["Se", "W", "Te", "Se", "W", "Te", "Se", "W", "Te", "Se", "W", "Te", "Se", "W", "Te", "Se", "W", "Te", "Se", "W", "Te", "Se", "W", "Te", "Se", "W", "Te", "Se", "W", "Te", "Se", "W", "Te", "Se", "W", "Te", "Se", "W", "Te", "Te", "Mo", "Te", "Te", "Mo", "Te", "Te", "Mo", "Te", "Te", "W", "Te", "Te", "Mo", "Te", "Te", "Mo", "Te", "Te", "Mo", "Te", "Te", "W", "Te", "Te", "Mo", "Te", "Te", "Mo", "Te", "Te", "Mo", "Te", "Te", "W", "Te"], "cell": [[12.30224, 0.0, 0.0], [-6.15112, 10.654053, 0.0], [0.0, 0.0, 24.49503]], "positions": [[-1.892652, 7.649064, 10.471381], [-3.785305, 8.195425, 8.857187], [-1.892652, 7.649064, 7.0], [1.419489, 8.468606, 10.471381], [-0.473163, 9.014968, 8.857187], [1.419489, 8.468606, 7.0], [4.731631, 9.288149, 10.471381], [2.838978, 9.83451, 8.857187], [4.731631, 9.288149, 7.0], [0.473163, 5.190436, 10.471381], [-1.419489, 5.736798, 8.857187], [0.473163, 5.190436, 7.0], [3.785305, 6.009979, 10.471381], [1.892652, 6.55634, 8.857187], [3.785305, 6.009979, 7.0], [7.097446, 6.829521, 10.471381], [5.204794, 7.375883, 8.857187], [7.097446, 6.829521, 7.0], [2.838978, 2.731808, 10.471381], [0.946326, 3.27817, 8.857187], [2.838978, 2.731808, 7.0], [6.15112, 3.551351, 10.471381], [4.258468, 4.097713, 8.857187], [6.15112, 3.551351, 7.0], [9.463261, 4.370893, 10.471381], [7.570609, 4.917255, 8.857187], [9.463261, 4.370893, 7.0], [-4.258468, 10.107691, 10.471381], [0.0, 0.0, 8.857187], [-4.258468, 10.107691, 7.0], [5.204794, 0.273181, 10.471381], [3.312141, 0.819543, 8.857187], [5.204794, 0.273181, 7.0], [8.516935, 1.092723, 10.471381], [6.624283, 1.639085, 8.857187], [8.516935, 1.092723, 7.0], [-0.473163, 1.912266, 10.471381], [9.936424, 2.458628, 8.857187], [-0.473163, 1.912266, 7.0], [5.436863, 1.945675, 17.493166], [0.308489, 7.275317, 15.697706], [5.436863, 1.945675, 13.902245], [-0.715187, 9.048378, 17.49503], [0.30849, 10.821437, 15.697706], [-0.715187, 9.048378, 13.900381], [2.359908, 3.722156, 17.493166], [-2.76254, 9.048377, 15.697706], [2.359908, 3.722156, 13.902245], [-3.791212, 10.823248, 17.493166], [3.385559, 1.945675, 15.697706], [-3.791212, 10.823248, 13.902245], [-0.714256, 5.497026, 17.493166], [0.308489, 0.172615, 15.697706], [-0.714256, 5.497026, 13.902245], [-0.715187, 1.945676, 17.49503], [0.30849, 3.718735, 15.697706], [-0.715187, 1.945676, 13.900381], [-3.791212, 7.273507, 17.493166], [9.5397, 1.945675, 15.697706], [-3.791212, 7.273507, 13.902245], [8.511028, 3.720546, 17.493166], [-2.765561, 5.497026, 15.697706], [8.511028, 3.720546, 13.902245], [5.436863, 9.048377, 17.493166], [6.459609, 3.723966, 15.697706], [5.436863, 9.048377, 13.902245], [5.435933, 5.497027, 17.49503], [6.45961, 7.270086, 15.697706], [5.435933, 5.497027, 13.900381], [8.511028, 0.170805, 17.493166], [3.38858, 5.497026, 15.697706], [8.511028, 0.170805, 13.902245], [2.359908, 7.271897, 17.493166], [3.385559, 9.048377, 15.697706], [2.359908, 7.271897, 13.902245]]}, "relaxed": {"symbols": ["Se", "W", "Te", "Se", "W", "Te", "Se", "W", "Te", "Se", "W", "Te", "Se", "W", "Te", "Se", "W", "Te", "Se", "W", "Te", "Se", "W", "Te", "Se", "W", "Te", "Se", "W", "Te", "Se", "W", "Te", "Se", "W", "Te", "Se", "W", "Te", "Te", "Mo", "Te", "Te", "Mo", "Te", "Te", "Mo", "Te", "Te", "W", "Te", "Te", "Mo", "Te", "Te", "Mo", "Te", "Te", "Mo", "Te", "Te", "W", "Te", "Te", "Mo", "Te", "Te", "Mo", "Te", "Te", "Mo", "Te", "Te", "W", "Te"], "cell": [[12.30224, 0.0, 0.0], [-6.15112, 10.654053, 0.0], [0.0, 0.0, 24.764442]], "positions": [[-1.892009, 7.648452, 10.482964], [-3.785189, 8.194361, 8.861413], [-1.892466, 7.648936, 7.00151], [1.417645, 8.470437, 10.482102], [-0.473423, 9.014838, 8.862079], [1.419455, 8.468599, 7.001446], [4.727237, 9.289582, 10.474071], [2.837762, 9.835018, 8.860608], [4.731518, 9.288132, 7.000415], [0.476264, 5.190266, 10.479786], [-1.418245, 5.737442, 8.861638], [0.473296, 5.190574, 7.001267], [3.784484, 6.009845, 10.482267], [1.892961, 6.556904, 8.862135], [3.785601, 6.009996, 7.001629], [7.096023, 6.829431, 10.481139], [5.20453, 7.375618, 8.862038], [7.097617, 6.829536, 7.001439], [2.84081, 2.728264, 10.47827], [0.947499, 3.278217, 8.860363], [2.838858, 2.731969, 7.001169], [6.152052, 3.552055, 10.481869], [4.259137, 4.097724, 8.862829], [6.151137, 3.551388, 7.001335], [9.466605, 4.3733, 10.478839], [7.570635, 4.917326, 8.862526], [9.463208, 4.370662, 7.001284], [-4.260354, 10.103752, 10.474956], [-0.000348, -0.000787, 8.858124], [-4.258348, 10.107567, 7.000469], [5.204258, 0.272118, 10.481905], [3.311918, 0.818518, 8.86124], [5.204707, 0.273438, 7.001504], [8.516597, 1.096434, 10.476163], [6.623502, 1.639925, 8.861968], [8.516984, 1.092666, 7.000937], [-0.470956, 1.912102, 10.469979], [9.936565, 2.459335, 8.86015], [-0.473081, 1.912499, 7.0], [5.437032, 1.945553, 17.7618], [0.308152, 7.276054, 15.96841], [5.436746, 1.946789, 14.172595], [-0.715084, 9.048262, 17.763742], [6.458789, 0.16655, 15.969062], [-0.714435, 9.048678, 14.169429], [2.35976, 3.722342, 17.76178], [-2.76111, 9.04839, 15.968955], [2.358785, 3.725987, 14.175736], [2.359741, 0.169031, 17.761817], [3.386192, 1.946914, 15.969383], [2.362712, 0.173136, 14.177716], [-0.714325, 5.49702, 17.761437], [0.309017, 0.173068, 15.970888], [-0.718117, 5.497818, 14.174345], [-0.715155, 1.945681, 17.764442], [0.307784, 3.719457, 15.970265], [-0.717442, 1.94614, 14.1809], [-3.791215, 7.2737, 17.761717], [9.538917, 1.94516, 15.970626], [-3.790449, 7.274148, 14.17297], [8.511032, 3.72022, 17.761835], [-2.767947, 5.496458, 15.968113], [8.506762, 3.718491, 14.175129], [5.437188, 9.048459, 17.762008], [6.45869, 3.724151, 15.970009], [5.441082, 9.046263, 14.17904], [5.435921, 5.497053, 17.763733], [6.460432, 7.268812, 15.970019], [5.436934, 5.496424, 14.169799], [8.510927, 0.170841, 17.761725], [3.389564, 5.497567, 15.96971], [8.510956, 0.166506, 14.176985], [2.359803, 7.271853, 17.761695], [3.386178, 9.047197, 15.96914], [2.360922, 7.269834, 14.172848]]}}, "notes_on_the_results": {"warnings": ["One barrier is too near zero for this method to settle the type of alignment."]}, "run_times": ["r²SCAN+rVV10 relaxation of a free sheet in VASP, on 9×9 k-points (3 atoms): 325 s on 16 vCPUs (Intel Xeon).", "r²SCAN and HSE06 bands of a free sheet in VASP, on 18×18 k-points (3 atoms): 241 s on 16 vCPUs (Intel Xeon).", "r²SCAN bands of a free sheet with spin–orbit coupling in VASP, on 36×36 k-points (3 atoms): 333 s on 16 vCPUs (AMD EPYC).", "r²SCAN+rVV10 relaxation of a free sheet in VASP, on 5×5 k-points (12 atoms): 1,678 s on 16 vCPUs (AMD EPYC).", "r²SCAN and HSE06 bands of a free sheet in VASP, on 6×6 k-points (12 atoms): 240 s on 60 vCPUs (AMD EPYC).", "r²SCAN bands of a free sheet with spin–orbit coupling in VASP, on 6×6 k-points (12 atoms): 184 s on 60 vCPUs (Intel Xeon).", "r²SCAN+rVV10 search for the stack's spacing in VASP, on 2×2 k-points (75 atoms): 1,497 s on 60 vCPUs (AMD EPYC).", "r²SCAN+rVV10 relaxation of the stack in VASP, on 2×2 k-points (75 atoms): 1,432 s on 60 vCPUs (AMD EPYC).", "r²SCAN+rVV10 energy and dipole of the stack in VASP, on 2×2 k-points (75 atoms): 1,059 s on 60 vCPUs (AMD EPYC).", "r²SCAN+rVV10 energy and dipole of the stack's lower sheet in VASP, on 2×2 k-points (39 atoms): 446 s on 60 vCPUs (AMD EPYC).", "r²SCAN+rVV10 energy and dipole of the stack's upper sheet in VASP, on 2×2 k-points (36 atoms): 523 s on 60 vCPUs (AMD EPYC)."]}